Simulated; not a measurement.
{"formula": "Sr2CuAu3As4", "space_group": "P-4m2", "property": "electric field gradients and quadrupole couplings", "method": {"name": "r²SCAN", "program": "dft", "known_error": "These runs use's own PAW data, which differ from the ground state's."}, "notes": ["The gradients are for atoms at rest. Vzz is the tensor's principal value of largest size. A coupling is the size of eQVzz/h, for the isotope's tabulated quadrupole moment Q (Stone, IAEA, INDC(NDS)-0833, 2021). A site's number counts its element's sites in the structure's order.", "Spin–orbit coupling is left out, which can move the gradients at and beside Au. In our tests it moved some heavy elements' by next to nothing, and Bi's in Bi₂Se₃ by over half."], "caution": "Some of these results are doubtful; see the notes after them.", "values": {"sites": {"Sr": {"Vzz_1e21_V_per_m2": 1.25, "asymmetry": 0.01, "isotope": "87Sr", "quadrupole_coupling_size_MHz": 9.22, "highest_NQR_line_MHz": 1.54}, "Cu": {"Vzz_1e21_V_per_m2": 0.08, "asymmetry": 0.0, "isotope": "63Cu", "quadrupole_coupling_size_MHz": 0.412, "highest_NQR_line_MHz": 0.206}, "Au1": {"Vzz_1e21_V_per_m2": -3.12, "asymmetry": 0.0, "Vzz_axis": "along c", "isotope": "197Au", "quadrupole_coupling_size_MHz": 41.2, "highest_NQR_line_MHz": 20.6}, "Au2": {"Vzz_1e21_V_per_m2": -15.5, "asymmetry": 0.01, "Vzz_axis": "along c (towards a neighbouring As)", "isotope": "197Au", "quadrupole_coupling_size_MHz": 205, "highest_NQR_line_MHz": 103}, "As1": {"Vzz_1e21_V_per_m2": -14.9, "asymmetry": 0.0, "isotope": "75As", "quadrupole_coupling_size_MHz": 112, "highest_NQR_line_MHz": 55.9}, "As2": {"Vzz_1e21_V_per_m2": -14.8, "asymmetry": 0.0, "isotope": "75As", "quadrupole_coupling_size_MHz": 112, "highest_NQR_line_MHz": 55.8}, "As3": {"Vzz_1e21_V_per_m2": -6.72, "asymmetry": 0.18, "isotope": "75As", "quadrupole_coupling_size_MHz": 50.5, "highest_NQR_line_MHz": 25.4}}}, "structure": {"cell": {"a": 4.432, "c": 10.885}, "sites": [["Sr", "2g", 0, 0.5, 0.2414], ["Cu", "1a", 0, 0, 0], ["Au", "1b", 0.5, 0.5, 0], ["Au", "2g", 0, 0.5, 0.6398], ["As", "1c", 0.5, 0.5, 0.5], ["As", "1d", 0, 0, 0.5], ["As", "2g", 0, 0.5, 0.8719]], "relaxed_in": "r²SCAN", "starting_structure": "a calculated one from the Alexandria database"}, "ground_state": {"method": "r²SCAN", "program": "dft", "energy_above_hull_meV_per_atom": 97, "magnetic_order": "none"}, "notes_on_the_results": {"notes": ["By Löwdin's projections in the DFT code, Au1's d orbitals hold 9.66 electrons, and dxy + dx²−y² − (dxz + dyz)/2 − dz² is +0.03, with z along the axis of Vzz; Au2's d orbitals hold 9.59 electrons, and dxy + dx²−y² − (dxz + dyz)/2 − dz² is +0.02, with z along the axis of Vzz. These counts move charge from anions to cations, so they compare only between sites with like neighbours, and to about 0.03 electron. A positive imbalance makes Vzz more positive, but uneven p orbitals, which aren't counted, often outweigh it.", "The gradient at Au1 and Au2 is less sure than the known error says. Those of linear gold(I) were 11 to 38% too small, and those of square-planar gold(III) up to 1.9 mm/s off, most of all where the measured one is near zero.", "At Sr, Cu, As1, As2 and As3, a coarser mesh of k-points may change the gradient by up to a quarter, or by 0.04 × 10²¹ V/m² where it is small."]}, "run_times": {"this_property": ["r²SCAN single point with electric field gradients (10 atoms, 1,960 k-points): 96 s on 4 vCPUs (Intel Xeon).", "r²SCAN single point with electric field gradients on a coarser k-mesh as a check (10 atoms, 800 k-points): 51 s on 4 vCPUs (Intel Xeon).", "r²SCAN single point (10 atoms, 384 k-points): 60 s on 4 vCPUs (Intel Xeon).", "Together these used 14 vCPU-minutes."]}}